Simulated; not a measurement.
{"formula": "ScTiCu", "space_group": "P4/nmm", "property": "magnetic ground state among collinear orders", "method": {"name": "r²SCAN", "program": "dft", "known_error": "On metals with no moment on V to Ni or in an f shell in our tests, it told rightly whether a magnet has a net moment or is an antiferromagnet in 4 of 7, gave moments to 7 of 18 that have no magnetic order, and made weak magnets' moments several times too large. Its competing phases and elements may have used any of our builds. Put on one zero, their energies agreed within 0.13 meV per atom in nine of ten, but about one magnetic run in fifty ended in another state."}, "notes": ["The moments are spins alone, and a site's is that within a sphere whose radius is about 0.4 of its atom's shortest bond.", "The polarisation is averaged over about 0.1 eV."], "caution": "Some of these results are doubtful; see the notes after them.", "structure": {"origin_choice": 2, "cell": {"a": 3.085, "c": 10.936}, "sites": [["Sc", "2c", 0.25, 0.25, 0.1191], ["Ti", "2c", 0.25, 0.25, 0.4205], ["Cu", "2c", 0.25, 0.25, 0.7143]], "relaxed_in": "r²SCAN", "starting_structure": "a calculated one from the Open Quantum Materials Database"}, "values": {"magnetic_order": "ferromagnetic", "kind_of_order_is_decided_in_this_method": false, "net_moment_μB_per_formula_unit": 0.28, "magnetisation_T": 0.063, "site_moments_μB": {"Sc": 0.1, "Ti": 0.05}, "spin_polarisation_at_fermi_level_percent": 7, "list_of_orders": [{"order": "parallel spins", "energy_meV_per_magnetic_atom": 0}, {"order": "no moments", "energy_meV_per_magnetic_atom": 3.9}]}, "ground_state": {"method": "r²SCAN", "program": "dft", "energy_above_hull_meV_per_atom": 82}, "notes_on_the_results": {"notes": ["By their coarse meshes of k-points, the list's energies can be several meV off.", "The magnetic order is undecided, since the lowest states are too close to rank with confidence. The values are for one of them. DFT often gives a metal weak moments that the real one lacks, so this one's may not be real.", "This is the lowest state found from seven collinear starts. The list's distances and energies, per Sc, are from rougher runs with fewer k-points, on the structure relaxed from parallel spins. With the full k-points, and relaxed only where that promised a gain, the best other state lies 3.6 meV per Sc higher."]}}